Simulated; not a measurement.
{"formula": "Cu(PF6)F", "space_group": "Imma", "property": "band gap", "method": {"name": "HSE06, without phonons or spin–orbit coupling", "program": "dft", "known_error": "In our tests on 44 magnetic insulators of 3d metals, HSE06 missed the measured gap, mostly an edge of absorption, by 0.7 eV on average, and was usually too wide."}, "notes": ["Excitations within a partly filled d shell can absorb light far below this gap.", "Coordinates of k are in the reciprocal axes of the conventional cell.", "The remaining notes are on the crystal's structure and ground state.", "r²SCAN can choose the wrong magnetic order, or give one to a crystal that really has none."], "caution": "The crystal's structure or ground state is in some doubt; see the notes after the results.", "structure": {"cell": {"a": 6.822, "b": 10.379, "c": 6.583}, "sites": [["Cu", "4c", 0.25, 0.25, 0.25], ["P", "4a", 0, 0, 0], ["F", "4e", 0, 0.25, 0.3534], ["F", "8h", 0, -0.0212, 0.2372], ["F", "16j", 0.1704, 0.1106, 1.0235]], "relaxed_in": "r²SCAN", "starting_structure": "a calculated one from the Open Quantum Materials Database"}, "values": {"band_gap_eV": 5.08, "gap_type": "direct", "valence_top_at": "zone-boundary point k = (0.5, 0, 0.5)", "conduction_bottom_at": "zone-boundary point k = (0.5, 0, 0.5)", "least_direct_gap_eV": 5.08, "sizes_of_the_largest_moments_within_atomic_spheres_μB": {"Cu": 0.82}}, "ground_state": {"method": "r²SCAN", "program": "dft", "energy_above_hull_meV_per_atom": 18, "band_gap_eV": 1.64, "magnetic_order": "antiferromagnetic"}, "notes_on_the_results": {"notes": ["The remaining notes are on the crystal's structure and ground state.", "The crystal's relaxation moved far from the starting structure."]}, "run_times": {"this_property": ["HSE06 single point with band energies (18 atoms, 32 k-points, bands at 2 k-points, spin-polarised): 37 s on 16 vCPUs (AMD EPYC)."]}}